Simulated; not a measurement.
{"formula": "Y3GaS6", "space_group": "Cmc2_1", "property": "point defect", "of": {"defect": "Ga on S's site", "site": ["S", "4a", 0, 0.459, 0.7691]}, "method": {"name": "DD-RSH-CAM supercell at one k-point, with the atoms held where r²SCAN left them after a search in PBEsol, and corrected for its size", "program": "VASP 6.6.1, with our DFT code for the band gap and the permittivities, and pydefect 0.10.1 for the correction", "known_error": "This sort of defect wasn't checked systematically, but donors' levels deeper than 0.1 eV were 0.4 eV from measured ones on average, and anion vacancies' 0.2 eV."}, "notes": ["The remaining notes are on the crystal's structure and ground state.", "The gap in r²SCAN is typically 20 to 30% too narrow, by our tests."], "caution": "Some of these results are doubtful; see the notes after them.", "structure": {"cell": {"a": 10.694, "b": 13.287, "c": 6.451}, "sites": [["Y", "4a", 0, 0.0984, 0], ["Y", "8b", 0.185, 0.4002, 0.0875], ["Ga", "4a", 0, 0.2996, 0.6251], ["S", "4a", 0, 0.2832, 0.2758], ["S", "4a", 0, 0.459, 0.7691], ["S", "8b", 0.1626, 0.03, 0.2928], ["S", "8b", 0.1647, 0.2331, 0.8025]], "relaxed_in": "r²SCAN", "starting_structure": "a calculated one from the Materials Project"}, "values": {"host_band_gap_eV": 3.54, "stable_charges": [3, 2, 1, 0, -1, -2, -3], "further_charges_may_be_stable": true, "transition_levels": [{"charges": "+3/+2", "above_valence_band_eV": 1.73, "below_conduction_band_eV": 1.81}, {"charges": "+2/+1", "above_valence_band_eV": 1.87, "below_conduction_band_eV": 1.67}, {"charges": "+1/0", "above_valence_band_eV": 2.42, "below_conduction_band_eV": 1.12}, {"charges": "0/-1", "above_valence_band_eV": 2.58, "below_conduction_band_eV": 0.96}, {"charges": "-1/-2", "above_valence_band_eV": 3.05, "below_conduction_band_eV": 0.49}, {"charges": "-2/-3", "above_valence_band_eV": 3.45, "below_conduction_band_eV": 0.09}]}, "ground_state": {"method": "r²SCAN", "program": "our DFT code", "energy_above_hull_meV_per_atom": 0, "magnetic_order": "none"}, "notes_on_the_results": {"notes": ["Charges from +3 to −3 were calculated, in a supercell of 60 atoms whose images lie 10.7 Å apart. There, at one mean-value k-point, away from Γ, VASP relaxed 25 defect structures with PBEsol, and then, with r²SCAN, the best at each charge that the defect held. A relaxation stops, often at its first step in the second functional, once it is predicted to gain under 4 meV more in the first or 8 meV in the second, and that gain is counted. One that runs out of steps may have up to 50 meV left. The size correction (after Kumagai and Oba) uses a static permittivity of 12.3 to 13.3 by axis. Of three sites it is on the one that is lowest at a charge of −3, by 0.43 and 1.73 eV in PBEsol. Its other charges were started only there, and on another site its levels may differ. Of the four sites that S has, only three were calculated.", "VASP then ran DD-RSH-CAM on seven of the defect's structures and on the perfect cell, with the atoms held. Those are the states that were stable in r²SCAN or might become so, and the hybrid hasn't tested any other charge. The valence-band top is the perfect cell's highest level, moved by r²SCAN's step from its k-point to the true top, and the gap of 3.5 eV is DD-RSH-CAM's by our DFT code. DD-RSH-CAM's share of exact exchange falls from 100% at short range to 17% at long range, which is the inverse of the crystal's electronic permittivity, and is half way between at 0.4 Å.", "As the Fermi level rises through the gap, the defect's charge seems to go from +3 to +2, then +1, then 0, then −1, then −2, then −3. (+3/+2) lies 1.73 eV above the valence-band top and 1.81 eV below the conduction-band bottom. (+2/+1) lies 1.87 eV above the valence-band top and 1.67 eV below the conduction-band bottom. (+1/0) lies 2.42 eV above the valence-band top and 1.12 eV below the conduction-band bottom. (0/−1) lies 2.58 eV above the valence-band top and 0.96 eV below the conduction-band bottom. (−1/−2) lies 3.05 eV above the valence-band top and 0.49 eV below the conduction-band bottom. (−2/−3) lies 3.45 eV above the valence-band top and 0.09 eV below the conduction-band bottom.", "Counting from the valence-band top, the study from r²SCAN's energies, in HSE06's gap of 3.1 eV, has (+3/+2) at 1.38 eV; (+2/+1) at 1.54 eV; (+1/0) at 2.05 eV; (0/−1) at 2.18 eV; (−1/−2) at 2.73 eV; (−2/−3) at 3.09 eV. That puts (+3/+2) 1.72 eV, (+2/+1) 1.55 eV, (+1/0) 1.04 eV, (0/−1) 0.91 eV, (−1/−2) 0.36 eV and (−2/−3) 0.00 eV below HSE06's conduction-band bottom.", "At a charge of −3, it has 1 Ga at 2.39 Å and 4 Y at 2.83 to 2.86 Å, where S had 1 Ga at 2.31 Å and 4 Y at 2.96 Å, and lies 0.4 Å off the site. At a charge of −2, with one unpaired electron and 60% of the atoms' spin on one Ga and two Y, it has 1 Ga at 2.44 Å and 4 Y at 2.88 to 2.94 Å, where S had 1 Ga at 2.31 Å and 4 Y at 2.96 Å, and lies 0.3 Å off the site. At a charge of −1, with two unpaired electrons and 34% of the atoms' spin on one Ga, it has 1 Ga at 2.40 Å and 4 Y at 2.96 to 3.04 Å, where S had 1 Ga at 2.31 Å and 4 Y at 2.96 Å. At a charge of 0, with one unpaired electron and 71% of the atoms' spin on one Ga and two Y, it has 1 Ga at 2.47 Å, 1 S at 2.53 Å and 4 Y at 2.88 to 3.30 Å, where S had 1 Ga at 2.31 Å and 4 Y at 2.96 Å, and lies 0.4 Å off the site, and one S atom has moved 0.7 Å towards the defect's site. At a charge of +1, it has 1 Ga at 2.43 Å, 1 S at 2.49 Å and 3 Y at 2.93 to 3.37 Å, where S had 1 Ga at 2.31 Å and 4 Y at 2.96 Å (of which 1 Y is now 3.50 Å away), and lies 0.3 Å off the site, and one S atom has moved 1.0 Å towards the defect's site.", "That near the conduction-band bottom, and at so high a charge, (−2/−3) may not lie in the gap at all, given the error of the correction for the cell's size.", "No charge more positive than +3 was calculated, though it may reach one, so a level may be missing. Each charge's spin was chosen at a k-point that splits degenerate levels, and in PBEsol unless another came close there, so a higher one may be the true one. Only the nearest neighbours are listed, so longer bonds may be left out.", "The study in r²SCAN has these doubts, which the hybrid hasn't tested. A separate search, for the crystal's doping limits, found this defect lower, with a formation energy at the valence-band top of −2.54 eV at a charge of +5, −1.69 eV at +3, −0.05 eV at +2 and 1.65 eV at +1, though perhaps on another site. So a stable charge or a level may be missing or wrong here.", "The charges +2 and 0 are stable by 0.08 eV at most, which is within this method's error, so they may not all be stable."]}, "run_times": {"this_property": ["Our DFT code, r²SCAN DFPT permittivity and Born charges with their ground state (20 atoms, 48 k-points, further k-points of its own for the field's response): 32 s on 16 vCPUs (AMD EPYC).", "Our DFT code, RPA@r²SCAN dielectric matrix at one q-point with its ground state (20 atoms, 2 k-points, 1,912 empty bands, 150 eV screening cutoff): 84 s on 16 vCPUs (AMD EPYC).", "Our DFT code, DD-RSH-CAM single point (20 atoms, 36 k-points): 1.8 min on 32 vCPUs (AMD EPYC).", "Our DFT code, DD-RSH-CAM's screened stand-in single point with band energies (20 atoms, 36 k-points, bands at 3 k-points): 2.5 min on 32 vCPUs (AMD EPYC).", "Our DFT code, r²SCAN single point (20 atoms, 24 k-points): 18 s on 4 vCPUs (AMD EPYC).", "Our DFT code, HSE06 single point with band energies (20 atoms, 36 k-points, bands at 3 k-points): 2.4 min on 32 vCPUs (AMD EPYC).", "Our DFT code, r²SCAN single point with band energies (20 atoms, 54 k-points, bands at 4 k-points): 39 s on 4 vCPUs (AMD EPYC).", "Our DFT code, r²SCAN DFPT Γ-point phonons, permittivity and Born charges with their ground state (20 atoms, 48 k-points, further k-points of its own for the field's response): 91 s on 16 vCPUs (AMD EPYC).", "pydefect, finite-size charge corrections, 35 runs: 2 to 4 s each on 4 vCPUs (AMD EPYC), summing to 82 s.", "Its runs, timed or not, include those on the perfect crystal, and the semilocal search for the defect's structures."]}}